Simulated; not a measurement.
{"formula": "Rh4Pt4In", "space_group": "I4/mmm", "property": "magnetic ground state among collinear orders", "method": {"name": "r²SCAN", "program": "dft", "known_error": "On metals with no moment on V to Ni or in an f shell in our tests, it told rightly whether a magnet has a net moment or is an antiferromagnet in 4 of 7, gave moments to 7 of 18 that have no magnetic order, and made weak magnets' moments several times too large. Its competing phases and elements may have used any of our builds. Put on one zero, their energies agreed within 0.13 meV per atom in nine of ten, but about one magnetic run in fifty ended in another state."}, "notes": ["The moments are spins alone, and a site's is that within a sphere whose radius is about 0.4 of its atom's shortest bond.", "The values leave out spin–orbit coupling."], "caution": "Some of these results are doubtful; see the notes after them.", "values": {"magnetic_order": "ferromagnetic", "kind_of_order_is_decided_in_this_method": false, "net_moment_μB_per_formula_unit": 0.91, "magnetisation_T": 0.079, "site_moments_μB": {"Rh": 0.2, "Pt": 0.04}, "spin_polarisation_at_fermi_level_percent": -13, "list_of_orders": [{"order": "parallel spins", "energy_meV_per_magnetic_atom": 0}, {"order": "no moments", "energy_meV_per_magnetic_atom": 0.9}]}, "structure": {"cell": {"a": 8.334, "c": 3.889}, "sites": [["Rh", "8h", 0.3322, 0.3322, 0], ["Pt", "8i", 0.3305, 0, 0], ["In", "2a", 0, 0, 0]], "relaxed_in": "r²SCAN", "starting_structure": "a calculated one from the Alexandria database"}, "ground_state": {"method": "r²SCAN", "program": "dft", "energy_above_hull_meV_per_atom": 69}, "notes_on_the_results": {"notes": ["By their coarse meshes of k-points, the list's energies can be several meV off.", "The polarisation is averaged over about 0.1 eV, and is negative since it favours the minority spin.", "The magnetic order is undecided, since the lowest states are too close to rank with confidence. One of them has no moments, and the values are for another. DFT often gives a metal weak moments that the real one lacks, so this one's may not be real.", "This is the lowest state found from 12 collinear starts. The list's distances and energies, per Rh, are from rougher runs with fewer k-points, on the structure relaxed from parallel spins. With the full k-points, and relaxed only where that promised a gain, the best other state lies 0.1 meV per Rh higher.", "Its states at the Fermi level have no value with spin–orbit coupling, since the ground state and the further runs with it and without it don't all have the same net moment, which may or may not be the coupling's doing."]}}